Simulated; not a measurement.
{"formula": "C14H12CdN8S2", "space_group": "C2/c", "property": "electric field gradients and quadrupole couplings", "method": {"name": "r²SCAN+rVV10", "program": "dft", "known_error": "In our tests on 74 crystals, 83 quadrupole couplings of various elements lay typically 10% from the measured ones, and within 25% four times in five, though small ones can be far off."}, "notes": ["The gradients are for atoms at rest. Vzz is the tensor's principal value of largest size. A coupling is the size of eQVzz/h, for the isotope's tabulated quadrupole moment Q (Stone, IAEA, INDC(NDS)-0833, 2021). A site's number counts its element's sites in the structure's order.", "Our tests had no ²H, and no ¹⁴N in a molecule. Where water or a CH₃, NH₃ or NH₄ group turns, a measured coupling is an average, and can be far smaller.", "The remaining notes are on the crystal's structure and ground state.", "The gap in r²SCAN+rVV10 is typically 20 to 30% too narrow, by our tests."], "structure": {"cell": {"a": 22.763, "b": 9.364, "c": 7.83, "beta": 98.79}, "sites": [["Cd", "4c", 0.25, 0.25, 0], ["C", "8f", 0.0216, 0.1362, 0.4726], ["C", "8f", 0.0313, 0.12, 0.9606], ["C", "8f", 0.0463, 0.2829, 0.4515], ["C", "8f", 0.0527, 0.0154, 0.4329], ["C", "8f", 0.1371, 0.4389, 0.804], ["C", "8f", 0.1369, 0.2404, 0.6755], ["C", "8f", 0.2144, 0.0797, 0.3493], ["N", "8f", 0.0906, 0.4472, 0.6811], ["N", "8f", 0.0912, 0.3191, 0.6003], ["N", "8f", 0.1668, 0.3134, 0.8059], ["N", "8f", 0.2406, 0.0138, 0.9263], ["H", "8f", 0.0121, 0.3651, 0.4459], ["H", "8f", 0.0557, 0.2139, 0.9304], ["H", "8f", 0.0673, 0.2895, 0.3352], ["H", "8f", 0.0934, 0.0276, 0.3779], ["H", "8f", 0.1511, 0.4755, 0.3931], ["H", "8f", 0.1473, 0.1342, 0.6356], ["S", "8f", 0.1774, 0.2103, 0.2451]], "relaxed_in": "r²SCAN+rVV10", "starting_structure": "a measured one from the Crystallography Open Database"}, "values": {"sites": {"Cd": {"Vzz_1e21_V_per_m2": 8.37, "asymmetry": 0.28}, "C1": {"Vzz_1e21_V_per_m2": 2.33, "asymmetry": 0.67}, "C2": {"Vzz_1e21_V_per_m2": 2.93, "asymmetry": 0.19}, "C3": {"Vzz_1e21_V_per_m2": 3.88, "asymmetry": 0.31}, "C4": {"Vzz_1e21_V_per_m2": 2.91, "asymmetry": 0.12}, "C5": {"Vzz_1e21_V_per_m2": -2.32, "asymmetry": 0.51}, "C6": {"Vzz_1e21_V_per_m2": -2.19, "asymmetry": 0.25}, "C7": {"Vzz_1e21_V_per_m2": -3.26, "asymmetry": 0.07}, "N1": {"Vzz_1e21_V_per_m2": -8.99, "asymmetry": 0.8, "Vzz_axis": "at 32° to its shortest bond (to C)", "isotope": "14N", "quadrupole_coupling_size_MHz": 4.44, "highest_NQR_line_MHz": 4.22}, "N2": {"Vzz_1e21_V_per_m2": -5.87, "asymmetry": 0.63, "Vzz_axis": "at 89° to its shortest bond (to C)", "isotope": "14N", "quadrupole_coupling_size_MHz": 2.9, "highest_NQR_line_MHz": 2.63}, "N3": {"Vzz_1e21_V_per_m2": -5.75, "asymmetry": 0.31, "Vzz_axis": "at 53° to its shortest bond (to C)", "isotope": "14N", "quadrupole_coupling_size_MHz": 2.84, "highest_NQR_line_MHz": 2.35}, "N4": {"Vzz_1e21_V_per_m2": -3.7, "asymmetry": 0.29, "Vzz_axis": "towards a neighbouring C", "isotope": "14N", "quadrupole_coupling_size_MHz": 1.83, "highest_NQR_line_MHz": 1.51}, "H1": {"Vzz_1e21_V_per_m2": 2.66, "asymmetry": 0.06, "isotope": "2H", "quadrupole_coupling_size_MHz": 0.184, "highest_NQR_line_MHz": 0.141}, "H2": {"Vzz_1e21_V_per_m2": 2.86, "asymmetry": 0.07, "isotope": "2H", "quadrupole_coupling_size_MHz": 0.198, "highest_NQR_line_MHz": 0.152}, "H3": {"Vzz_1e21_V_per_m2": 2.63, "asymmetry": 0.07, "isotope": "2H", "quadrupole_coupling_size_MHz": 0.182, "highest_NQR_line_MHz": 0.14}, "H4": {"Vzz_1e21_V_per_m2": 2.82, "asymmetry": 0.07, "isotope": "2H", "quadrupole_coupling_size_MHz": 0.195, "highest_NQR_line_MHz": 0.149}, "H5": {"Vzz_1e21_V_per_m2": 2.89, "asymmetry": 0.09, "isotope": "2H", "quadrupole_coupling_size_MHz": 0.199, "highest_NQR_line_MHz": 0.154}, "H6": {"Vzz_1e21_V_per_m2": 2.85, "asymmetry": 0.09, "isotope": "2H", "quadrupole_coupling_size_MHz": 0.197, "highest_NQR_line_MHz": 0.152}, "S": {"Vzz_1e21_V_per_m2": 21.2, "asymmetry": 0.22, "isotope": "33S", "quadrupole_coupling_size_MHz": 35.5, "highest_NQR_line_MHz": 17.9}}}, "ground_state": {"method": "r²SCAN+rVV10", "program": "dft", "energy_above_hull_meV_per_atom": 236, "magnetic_order": "none"}, "notes_on_the_results": {"notes": ["By Löwdin's projections, N1's p orbital along the axis of Vzz holds 1.55 electrons, and the two across it 1.12 each on average; N2's p orbital along the axis of Vzz holds 1.45 electrons, and the two across it 1.14 each on average; N3's p orbital along the axis of Vzz holds 1.56 electrons, and the two across it 1.21 each on average. These counts move charge from anions to cations, so they compare only between sites with like neighbours, and to about 0.03 electron. In our tests such counts followed large changes of a gradient, but not always those of about 10%."]}, "run_times": {"this_property": ["r²SCAN+rVV10 single point with electric field gradients (74 atoms, 60 k-points): 44 s on 16 vCPUs (Intel Xeon).", "r²SCAN+rVV10 single point (74 atoms, 60 k-points): 29 s on 16 vCPUs (AMD EPYC).", "Together these used 19 vCPU-minutes."]}}